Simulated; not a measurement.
{"formula": "Pd6AuGa2", "space_group": "Fmmm", "property": "relaxed structure and formation energy", "method": {"name": "r²SCAN", "program": "dft", "known_error": "On alloys and other crystals with few anions or none in our tests, it missed measured formation enthalpies by 0.05 eV per atom and volumes by 1.5% on average. Its competing phases and elements may have used any of our builds. Put on one zero, their energies agreed within 0.13 meV per atom in nine of ten, but about one magnetic run in fifty ended in another state."}, "notes": ["A learned potential took the relaxation's first steps, and DFT finished it. No distortion of lower symmetry was looked for, except any that an order of spins or orbitals brings, so the crystal may be unstable against one.", "The values with spin–orbit coupling rest on a further run, with no atom moved. All the others leave it out.", "The hull is built from a list of measured and predicted phases of these elements, in the same method. Most of those were relaxed by a learned potential and then loosely by DFT, which in a few left the potential's cell as it was.", "In our tests the cohesive energies of 22 transition metals missed by 0.4 eV per atom on average, and a compound carries its elements' errors in proportion.", "The states at the Fermi level are averaged over about 0.1 eV.", "A label such as Pd1 counts that element's sites, in the structure's order.", "The formation energy is relative to fcc Pd (ferromagnetic in r²SCAN, unlike the real metal; the moments lower that metal by about 10 meV per Pd atom), fcc Au and α-Ga.", "Our list of phases has no other structure of this formula, so none was compared."], "values": {"formation_energy_eV_per_atom": -0.411, "energy_above_hull_meV_per_atom": 57, "cohesive_energy_eV_per_atom": 4.16, "band_gap_eV": 0.0, "states_at_fermi_level_per_eV_per_atom": 0.35, "unenhanced_sommerfeld_coefficient_mJ_per_K2_per_mol_of_atoms": 0.82, "density_g_per_cm3": 11.96, "volume_Å3_per_atom": 15.04, "magnetic_order": "none", "formation_energy_with_spin_orbit_eV_per_atom": -0.412, "band_gap_with_spin_orbit_eV": 0.0, "states_at_fermi_level_with_spin_orbit_per_eV_per_atom": 0.35, "dimensions_of_bonding": 3, "is_polar": false, "nearest_neighbours_Å": {"Pd–Ga": 2.6, "Pd–Au": 2.7}, "neighbours": {"Pd1": "2 Ga at 2.60 Å, 2 Au at 2.70 Å and 8 Pd (2 at 2.71, 2 at 2.88 and 4 at 3.06 Å)", "Pd2": "3 Ga at 2.63 Å, 1 Au at 2.70 Å and 9 Pd at 2.74 to 3.10 Å", "Au": "8 Pd at 2.70 Å and 4 Ga at 2.89 Å [distorted cuboctahedron]", "Ga": "8 Pd (2 at 2.60 and 6 at 2.63 Å) and 2 Au at 2.89 Å"}, "shortest_distances_of_other_pairs_Å": {"Ga–Ga": 3.16}, "lowest_mixture_of_other_formulas": [{"formula": "Pd13Ga5", "space_group": "C2/m", "share_of_atoms": 0.667, "formation_energy_eV_per_atom": -0.558, "structure_is_from": "the Materials Project"}, {"formula": "PdAu", "space_group": "I4_1/amd", "share_of_atoms": 0.222, "formation_energy_eV_per_atom": -0.111, "structure_is_from": "our own calculations"}, {"formula": "Pd2Ga", "space_group": "Pnma", "share_of_atoms": 0.111, "formation_energy_eV_per_atom": -0.645, "structure_is_from": "the Materials Project"}], "energy_above_that_mixture_meV_per_atom": 57}, "structure": {"cell": {"a": 4.219, "b": 10.173, "c": 12.616}, "sites": [["Pd", "8h", 0, 0.3339, 0], ["Pd", "16m", 0, 0.1521, 0.1752], ["Au", "4a", 0, 0, 0], ["Ga", "8i", 0, 0, 0.3434]], "relaxed_in": "r²SCAN", "before_relaxation": {"source": "a calculated one from the Alexandria database", "space_group": "Fmmm", "cell": {"a": 4.281, "b": 10.215, "c": 12.761}, "sites": [["Pd", "8h", 0, 0.3335, 0], ["Pd", "16m", 0, 0.1525, 0.175], ["Au", "4a", 0, 0, 0], ["Ga", "8i", 0, 0, 0.3434]]}}, "notes_on_the_results": {"notes": ["No lower state came from starting with parallel spins."]}, "run_times": {"relaxation_and_ground_state": ["The learned potential PET-MAD, first guess at the structure, which DFT may not use (9 atoms): 12 s on 4 vCPUs (AMD EPYC).", "r²SCAN single point, 5 runs (9 atoms): from 16 s (81 k-points, spin-polarised) to 53 s (648 k-points) on 4 vCPUs (Intel Xeon), summing to 3.1 min.", "r²SCAN relaxation, 2 runs (9 atoms): 9 s (324 k-points, 6 steps) and 14 s (648 k-points, 5 steps) on 16 vCPUs (AMD EPYC).", "r²SCAN single point with band energies (9 atoms, 375 k-points, bands at 259 k-points): 9 s on 16 vCPUs (AMD EPYC).", "r²SCAN single point with density of states (9 atoms, 192 k-points, 1,536-point k-mesh for the density of states): 8 s on 16 vCPUs (AMD EPYC).", "r²SCAN+SOC single point with density of states (9 atoms, 192 k-points, 1,536-point k-mesh for the density of states): 23 s on 16 vCPUs (AMD EPYC).", "Together these used 30 vCPU-minutes."]}}